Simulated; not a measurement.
{"formula": "SrPrCuSe3", "space_group": "Pnma", "property": "relaxed structure and formation energy", "method": {"name": "r²SCAN+rVV10", "program": "our DFT code"}, "notes": ["A learned potential took the relaxation's first steps, and DFT finished it. No distortion of lower symmetry was looked for, except any that an order of spins or orbitals brings, so the crystal may be unstable against one.", "The hull is built from a list of measured and predicted phases of these elements, in the same method. Most of those were relaxed by a learned potential and then loosely by DFT, which in a few left the potential's cell as it was.", "A label such as Se1 counts that element's sites, in the structure's order.", "The formation energy is relative to fcc Sr (ferromagnetic in r²SCAN+rVV10, unlike the real metal; the moments lower that metal by about 8 meV per Sr atom), double hcp Pr, fcc Cu and trigonal Se.", "Pr is calculated as trivalent, with its 4f electrons held in the core, so their moment and levels are left out. Its PAW file is pslibrary's, regenerated with an added f projector that was set by agreement with VASP.", "Holding 4f in the core leaves false steps in formation energy from one lanthanide to the next. The energy above the hull mostly cancels these steps. A frozen 4f shell overstates the lanthanides' contraction. In our r²SCAN tests against measured cells, insulators' volumes were typically 2% too large with Pr or Nd and 1 to 2% too small with Dy to Tm, against 0.5% too large with Y, La or Lu.", "r²SCAN+rVV10 puts Cu's and Ag's filled d levels too high, so such a compound's gap is typically 0.6 to 1.1 eV too narrow, and can close."], "structure": {"cell": {"a": 11.037, "b": 4.149, "c": 13.436}, "sites": [["Sr", "4c", 0.2138, 0.25, 0.0017], ["Pr", "4c", 0.4825, 0.25, 0.7655], ["Cu", "4c", 0.2657, 0.25, 0.2787], ["Se", "4c", 0.1033, 0.25, 0.4025], ["Se", "4c", 0.2395, 0.25, 0.672], ["Se", "4c", 0.4482, 0.25, 0.3841]], "relaxed_in": "r²SCAN+rVV10", "before_relaxation": {"source": "a calculated one from the Materials Project", "space_group": "Pnma", "cell": {"a": 11.104, "b": 4.181, "c": 13.643}, "sites": [["Sr", "4c", 0.2155, 0.25, 0.0001], ["Pr", "4c", 0.481, 0.25, 0.7628], ["Cu", "4c", 0.2662, 0.25, 0.2766], ["Se", "4c", 0.1028, 0.25, 0.3992], ["Se", "4c", 0.2374, 0.25, 0.6701], ["Se", "4c", 0.4477, 0.25, 0.3841]]}}, "values": {"formation_energy_eV_per_atom": -1.78, "energy_above_hull_meV_per_atom": 0, "band_gap_eV": 1.22, "gap_is_direct": true, "least_direct_gap_eV": 1.22, "density_g_per_cm3": 5.71, "volume_Å3_per_atom": 25.64, "magnetic_order_without_4f_moments": "none", "dimensions_of_bonding": 3, "is_polar": false, "nearest_neighbours_Å": {"Cu–Se": 2.45, "Pr–Se": 2.93, "Sr–Se": 3.13}, "neighbours": {"Sr": "7 Se at 3.13 to 3.31 Å", "Pr": "6 Se (2 at 2.93, 2 at 2.96 and 2 at 2.99 Å) and 4 Cu (2 at 3.44 and 2 at 3.52 Å) [PrSe₆ octahedron, angles 87 to 98°]", "Cu": "4 Se (1 at 2.45, 1 at 2.46 and 2 at 2.52 Å) and 4 Pr (2 at 3.44 and 2 at 3.52 Å) [CuSe₄ tetrahedron, angles 102 to 112°]", "Se1": "1 Cu at 2.45 Å, 2 Pr at 2.93 Å and 2 Sr at 3.19 Å", "Se2": "2 Cu at 2.52 Å (111° apart), 2 Pr at 2.96 Å and 2 Sr at 3.13 Å", "Se3": "1 Cu at 2.46 Å, 2 Pr at 2.99 Å and 3 Sr (2 at 3.16 and 1 at 3.31 Å)"}, "shortest_distances_of_other_pairs_Å": {"Sr–Cu": 3.65}, "lowest_mixture_of_other_formulas": [{"formula": "PrCuSe2", "space_group": "P2_1/c", "share_of_atoms": 0.667, "formation_energy_eV_per_atom": -1.46, "structure_is_from": "the Materials Project"}, {"formula": "SrSe", "space_group": "Fm-3m", "share_of_atoms": 0.333, "formation_energy_eV_per_atom": -2.388, "structure_is_from": "the Materials Project"}], "energy_above_that_mixture_meV_per_atom": -10}, "notes_on_the_results": {"notes": ["Through its 7 Se, Sr shares faces with 2 Sr, edges with 2 Sr, 4 Pr and 3 Cu, and corners with 6 Pr and 3 Cu. Through its 6 Se, Pr shares edges with 4 Sr, 2 Pr and 4 Cu, and corners with 6 Sr and 2 Pr (Pr–Se–Pr 138°). Through its 4 Se, Cu shares edges with 3 Sr and 4 Pr, and corners with 3 Sr and 2 Cu (Cu–Se–Cu 111°).", "Another structure of this formula, one built by analogy with a form of SrLuCuSe₃, in space group Cmcm, lies 4 meV per atom above the crystal, which counts as a tie, and has nearly the same volume.", "The relaxed crystal is itself among the listed phases, one from the Materials Project, and the Materials Project or the COD lists a sample in its space group.", "No moments survive from a start with parallel spins.", "The band gap is direct, at Γ."], "on_the_method": {"known_error": "On compounds with a large volume per atom in our tests, it missed measured formation enthalpies by 0.06 eV per atom and volumes by 1.7% on average. Its competing phases and elements may have used any of our builds. Put on one zero, their energies agreed within 0.13 meV per atom in nine of ten, but about one magnetic run in fifty ended in another state."}}, "run_times": {"relaxation_and_ground_state": ["The learned potential PET-OMat, first guess at the structure, which DFT may not use (24 atoms): 9 s on 4 vCPUs (Intel Xeon).", "Our DFT code, r²SCAN+rVV10 single point (24 atoms, 20 k-points, spin-polarised): 50 s on 4 vCPUs (Intel Xeon 6975P-C).", "Our DFT code, r²SCAN+rVV10 single point (24 atoms, 72 k-points): 10 s on 16 vCPUs (AMD EPYC).", "Our DFT code, r²SCAN+rVV10 relaxation (24 atoms, 20 k-points, 6 steps): 49 s on 4 vCPUs (Intel Xeon 6975P-C).", "Our DFT code, r²SCAN+rVV10 single point with band energies (24 atoms, 20 k-points, bands at 36 k-points): 19 s on 16 vCPUs (AMD EPYC).", "Our DFT code, r²SCAN+rVV10 single point with band energies (24 atoms, 20 k-points, bands at 4 k-points): 32 s on 4 vCPUs (Intel Xeon 6975P-C).", "Together these used 17 vCPU-minutes."]}}